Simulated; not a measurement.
{"formula": "CsUMoO6", "space_group": "Imma", "property": "magnetic ordering temperature, exchange couplings and magnons", "method": {"name": "r²SCAN+U (U = 1 eV on uranium and 2.7 eV on Mo) fit to collinear orders' energies, with a classical Monte Carlo", "program": "The DFT code and UppASD 6.0.2", "known_error": "On oxides and fluorides with a U it was mostly too low, and came within a quarter of the measured ordering temperature for 7 of 9 in our first test but only 1 of 11 in a second, where it gave 0.1 to 2 times the measured one, and it was far too high for a ferromagnetic iodide."}, "notes": ["These values belong to the calculated collinear order, which may well not be the real one, and another order would have others.", "The couplings are from the energies of collinear orders, with the relaxed crystal held. 10 runs were made, in cells of up to 36 atoms. The k-meshes have 64 to 125 points.", "The Curie–Weiss temperature is much rougher than an ordering temperature, and can have the wrong sign where couplings compete.", "With the same couplings, quantum spins S would have mean-field and Curie–Weiss temperatures (S + 1)/S times as large as these classical ones.", "With a U the couplings and magnons may still be too strong. Classical spins order too low, which can hide that in the temperature.", "The values leave out spin–orbit coupling.", "The remaining notes are on the crystal's structure and ground state.", "The ground state's two gaps alone don't show whether spin–orbit coupling has inverted the bands.", "The gap in r²SCAN+U may be too narrow, but a U on Mo or W can also open a gap in a crystal that is really a metal.", "r²SCAN+U can choose the wrong magnetic order, or give one to a crystal that really has none.", "A U can give moments to a compound with one d electron that really has none, as it does the metal SrVO₃, and VO₂, whose ions really pair."], "caution": "Some of these results are doubtful; see the notes after them.", "structure": {"cell": {"a": 7.314, "b": 7.871, "c": 10.759}, "sites": [["Cs", "4e", 0, 0.25, 0.6202], ["U", "4a", 0, 0, 0], ["Mo", "4c", 0.25, 0.25, 0.25], ["O", "4e", 0, 0.25, 0.2998], ["O", "4e", 0, 0.25, 0.9256], ["O", "16j", 0.1982, 0.0705, 0.126]], "relaxed_in": "r²SCAN+U (U = 1 eV on uranium and 2.7 eV on Mo)", "starting_structure": "a calculated one from the Alexandria database"}, "values": {"curie_temperature_K": null}, "ground_state": {"method": "r²SCAN+U", "program": "dft", "energy_above_hull_meV_per_atom": 77, "magnetic_order": "ferromagnetic", "kind_of_order_is_decided_in_this_method": false}, "notes_on_the_results": {"notes": ["The fit is too poor for any of the figures below to be given as a value. Such a misfit comes from couplings of more than two spins, from orbitals that are filled differently in different orders, or from longer couplings than could be fitted.", "They are fitted to E = −Σ J e·e over pairs of unit vectors, so a positive J favours parallel spins. There are 3 couplings, out to 7.3 Å, which take in those of longer bonds. Of the couplings, 2 are too small to tell from none, and taken as none. The fit misses the energies by 2.6 meV per spin, where those energies span 14 meV per spin. The spins are Mo 1.0 μB, by the orders' net moments. In this method it is a metal, whose couplings can reach much further than these cells show, so the fit is rougher than an insulator's.", "The chief couplings in meV, each with the first atom's number of such neighbours: Mo–Mo +4.84 (2 at 3.66 Å).", "All of one atom's couplings add up to: Mo +9.68 meV.", "In the model this order is stable against every small turn, so no spiral, canting or other order lies lower.", "In a classical Monte Carlo (UppASD) it orders at 1.2 K, against 37 K in mean field. Its couplings of over a twentieth of the strongest join the spins only into chains. The Monte Carlo's figure then rests on what little holds the order together, and on the shape of the sample that was simulated, so it isn't given as a value. Whether and where the real crystal orders would also depend on quantum fluctuations and on the anisotropy, which is left out. The Curie–Weiss temperature is +37 K.", "Magnons, by UppASD's linear spin-wave theory without anisotropy: their band is 39 meV wide, and some spins twist almost freely, at least in one direction, so no stiffness is given for the long waves. The higher magnons would be broadened by the electrons' spin flips. The model holds these small moments at a fixed size, so its magnons may be far off.", "The remaining notes are on the crystal's structure and ground state.", "The magnetic order is undecided, since the lowest states are too close to rank with confidence.", "The gap depends on the order: in r²SCAN+U and on the same k-points, another state, with opposed spins and no net moment, has a gap of 0.31 eV."]}, "run_times": {"this_property": ["r²SCAN+U single point, 9 runs (spin-polarised): from 33 s (18 atoms, 5×5×5 k-mesh) to 4.1 min (36 atoms, 72 k-points) on 16 vCPUs (Intel Xeon), summing to 17 min.", "r²SCAN+U single point (36 atoms, 72 k-points, spin-polarised): 16 min on 32 vCPUs (Intel Xeon).", "UppASD, classical Heisenberg Monte Carlo temperature scan with the model's ground state and spin waves (2 spins and 2 couplings per cell, supercells of some thousands of spins): 20 s on 16 vCPUs (Intel Xeon).", "Together these used 13 vCPU-hours."]}}